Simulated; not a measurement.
{"formula": "TaMn2", "space_group": "P6_3/mmc", "property": "Raman spectrum", "method": {"name": "harmonic modes at Γ, from force constants by displacements in r²SCAN", "program": "The DFT code, with our own scripts for the modes and their symmetries", "known_error": "In our tests on 8 metals, half of 23 measured Raman lines were met within 2.1%, but three were 13 to 15% off."}, "notes": ["The lines' areas aren't calculated.", "The magnetic order has less symmetry than the atoms, and the modes are averaged over its domains, so any splitting that it causes is left out.", "Scattering by magnons is left out.", "The k-points can move a metal's low modes far: in our tests a denser mesh raised one by half in one metal, and made a large imaginary one real in another.", "The values leave out spin–orbit coupling.", "The remaining notes are on the crystal's structure and ground state.", "A non-collinear magnetic order, of which none was calculated, may be lower.", "r²SCAN can give a metal moments that are too large, or that the real one lacks, and can choose the wrong order."], "caution": "Some of these results are doubtful; see the notes after them.", "values": {"lines_allowed_by_symmetry": 7, "strongest_line_cm-1": null, "strongest_line_percent_of_area": null, "strongest_line_efficiency_1e-9_per_cm_per_sr": null, "total_efficiency_1e-9_per_cm_per_sr": null, "lines": [{"frequency_cm-1": 116, "symmetry": "E2g", "kinetic_energy_and_motion": "Ta 72%, Mn 28%"}, {"frequency_cm-1": 139, "symmetry": "E1g", "kinetic_energy_and_motion": "Ta 98%"}, {"frequency_cm-1": 152, "symmetry": "A1g", "kinetic_energy_and_motion": "Ta 100%"}, {"frequency_cm-1": 169, "symmetry": "E2g", "kinetic_energy_and_motion": "Mn 74%, Ta 26%"}, {"frequency_cm-1": 192, "symmetry": "E1g", "kinetic_energy_and_motion": "Mn 98%"}, {"frequency_cm-1": 292, "symmetry": "E2g", "kinetic_energy_and_motion": "Mn 98%"}, {"frequency_cm-1": 346, "symmetry": "A1g", "kinetic_energy_and_motion": "Mn 100%"}], "optical_modes_by_where_symmetry_allows_them": {"Raman": "2A1g + 2E1g + 3E2g", "infrared": "2A2u + 3E1u", "neither Raman nor infrared": "A2g + 2B1g + B1u + 3B2u + 3E2u"}}, "structure": {"cell": {"a": 4.972, "c": 7.988}, "sites": [["Ta", "4f", "1/3", "2/3", 0.0683], ["Mn", "2a", 0, 0, 0], ["Mn", "6h", 0.8284, 0.6568, 0.25]], "relaxed_in": "r²SCAN", "starting_structure": "a calculated one from the Materials Project"}, "ground_state": {"method": "r²SCAN", "program": "dft", "energy_above_hull_meV_per_atom": 0, "magnetic_order": "antiferromagnetic"}, "notes_on_the_results": {"notes": ["In r²SCAN the crystal has no gap, so any laser would be in resonance.", "A separate calculation of its harmonic spectrum, by frozen waves, found no imaginary mode at its own wavevectors.", "The remaining notes are on the crystal's structure and ground state.", "In its magnetic order, a distortion strains the crystal by up to 1.1% and shifts atoms by up to 0.06 Å, which is averaged out in the structure that is given."]}, "run_times": {"this_property": ["r²SCAN finite-difference Γ-point phonons with their ground state (24 atoms, 240 k-points, spin-polarised): 2.0 h on 16 vCPUs (Intel Xeon)."]}}